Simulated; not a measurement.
{"formula": "TmCu3Mn4O12", "space_group": "Im-3", "property": "band gap", "method": {"name": "HSE06, without phonons or spin–orbit coupling", "program": "our DFT code", "known_error": "In our tests HSE06 and r²SCAN disagreed on which magnets are half-metals, as on Co₂MnSi and Co₂FeSi, and we have no test of one spin's gap against measurement."}, "notes": ["HSE06 exaggerates a metal's splitting of the spins, and can make a half-metal of one that really has no such gap, or no moments.", "The calculation keeps the crystal's symmetry, so it could miss a gap that needs orbitals or charges to order, or atoms to pair.", "The remaining notes are on the crystal's structure and ground state.", "Tm is calculated as trivalent, with its 4f electrons held in the core, so their moment and levels are left out. Its PAW file is pslibrary's, regenerated with an added f projector that was set by agreement with VASP.", "r²SCAN binds monovalent Cu in oxides too weakly against divalent Cu and the metal, by about 0.1 eV for each Cu atom in our test against measurement. So it makes Cu₂O unstable against CuO and Cu, though the real one is stable.", "r²SCAN+U can choose the wrong magnetic order, or give one to a crystal that really has none."], "caution": "The crystal's structure or ground state is in some doubt; see the notes after the results.", "values": {"band_gap_eV": 0.0, "gap_of_one_spin_eV": 3.35, "sizes_of_the_largest_moments_within_atomic_spheres_μB": {"Mn": 2.89, "Cu": 0.72}}, "structure": {"cell": {"a": 7.238}, "sites": [["Tm", "2a", 0, 0, 0], ["Cu", "6b", 0, 0.5, 0.5], ["Mn", "8c", 0.25, 0.25, 0.25], ["O", "24g", 0, 0.1761, 0.2966]], "relaxed_in": "r²SCAN+U (U = 1.7 eV on Mn)", "starting_structure": "a calculated one from the Materials Project"}, "ground_state": {"method": "r²SCAN+U", "program": "our DFT code", "energy_above_hull_meV_per_atom": 17, "band_gap_eV": 0.0, "magnetic_order_without_4f_moments": "ferrimagnetic"}, "notes_on_the_results": {"notes": ["It is a half-metal in HSE06: the minority spin has a gap of 3.35 eV, with the Fermi level about 1.7 eV above the gap's lower edge.", "In r²SCAN+U it is a half-metal too.", "The remaining notes are on the crystal's structure and ground state.", "The crystal comes out as a metal with its U, which suits insulators: a U favours moments, and an order of charges or orbitals that would open a gap can be missed."]}, "run_times": {"this_property": ["Our DFT code, HSE06 single point with band energies, 2 runs (20 atoms, 5×5×5 k-mesh, bands at 4 k-points, spin-polarised): 5.7 to 5.8 min each on 16 vCPUs (AMD EPYC).", "Our DFT code, PBEsol+U single point, 6 runs (20 atoms, 3×3×3 k-mesh, spin-polarised): 10 to 21 s each on 4 vCPUs (AMD EPYC), summing to 1.7 min.", "Our DFT code, PBEsol+U search for the lowest filling of the orbitals (20 atoms, 3×3×3 k-mesh, spin-polarised, light settings): 10 s on 4 vCPUs (AMD EPYC).", "Together these used 3.2 vCPU-hours."]}}